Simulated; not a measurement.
{"what": "Modifying a surface, as before an etch: added Cl, on bare InP(110)", "coverage": "24 Cl atoms in the cell, which is 16.3 per nm², or 4 for each (1×1) cell of the unreconstructed face", "series": "The coverage changes, through 2, 4, 6, 8, 12, 16, 18 and 24 in the cell.", "method": "Plane-wave PAW DFT in our DFT code, with a smooth cutoff centred on 570 eV, a Γ-centred 3×3 mesh, a dipole correction, and Gaussian smearing of 0.02 eV, extrapolated to zero. Slabs and gases were relaxed in r²SCAN+rVV10. RPBE, rev-vdW-DF2 and HSE06 are single points on the r²SCAN+rVV10 structures and lattice, and of those only rev-vdW-DF2 has dispersion. The cell keeps the untreated lattice, so a modified layer can be strained. Energies have no zero-point, thermal or spin–orbit terms, and none is a barrier. Each slab's energy had a search for lower electronic states, spin-polarised ones included (a lighter one in HSE06). Each gas is the lowest of a few shapes, in each functional's own lowest spin, which needn't be the measured ground state.", "starting_surface": "In₃₀P₃₀, over 147.0 Å². The slab was cut from the bulk crystal, with 5 atomic layers and a bare, relaxed back. The lowest 2 are held.", "search": "Basin hopping with short anneals, on the learned potentials PET-MAD-XS and PET-MAD-S (1.6), which have no spin, tried 16,295 structures, with the added atoms on the surface, in its bonds and beneath it. From the lowest, 200 more were tried on another learned potential. The lowest structures on like materials, at a neighbouring coverage (after a further search) and with other added elements were also tried here, first on a learned potential. The surface's own atoms could move, but none was added or lost. A structure didn't count if a molecule had come off, if two like added atoms had bonded, if one lay among the held atoms, or if it stood over 6 Å above the starting top. As that limit had refused lower structures here, a last search of 3,580 more, and then on the other potential, allowed 9 Å. DFT calculated 24 of them and relaxed 22, with PET-MAD-S choosing the optimiser's steps. The lowest in this cell needn't be the real surface's form, nor one that it can reach.", "known_errors": "This kind's check against measurements passed for structures, and missed for energies and levels. In r²SCAN+rVV10, 25 bond lengths of adatoms on metals, Si and Ge were off by a mean 1.3% (0.03 Å), and the commonest site was right in all 30 layers, though for I on Ni(100) the lowest structure was a rebuilt one, and not the measured overlayer. It overbound H, O, Cl and I on metals by a mean 12% of the bond to the free atom (0.41 eV in 14 cases, against a mark of 8%), and by 28% in the four with a halogen. On those 14, rev-vdW-DF2 erred by 12% and RPBE by 5%. They take the lowest calculated coverage, which can be below the measured one. In r²SCAN+rVV10, eight changes of a work function, ionisation energy or electron affinity were off by a mean 38% (0.51 eV, against a mark of 25%), and 11 of 12 measured signs were right. The largest error was 87% (2.6 eV), for O on diamond, where the search found a rebuilt layer that the real surface needn't have. No binding energy was checked on a semiconductor. Against nine measured enthalpies of reactions among main-group gases, the bare electronic energies were off by a mean 2% (0.16 eV) in r²SCAN+rVV10, 8% in RPBE, 5% in rev-vdW-DF2 and 2% in HSE06. Against four of tungsten's fluorides, which also lack spin–orbit coupling, r²SCAN+rVV10 overbound by a mean 7% (0.9 eV). Removal energies haven't been checked against measurements, and aren't etch rates. They can jump by several eV between coverages, with how well the hole heals. Of about 1,600 whose remaining atoms another calculation also reached, a fifth were over 10% lower with the rest in its lowest known form. RPBE's removal energies can be far below the others'. In one test each on Si, TiN and HfO₂, relaxing the slabs in RPBE at its own volume raised them by 1, 5 and 19% (up to 0.65 eV), which closed under a fifth of that difference. A second search, twice as hard and from another seed, ended over 0.05 eV a cell above or below the first in 3 of 78 plain overlayers, and in 33 of 76 rebuilt layers. Those 33 differed by a median 3% of the mean reaction energy (0.04 eV), and four by over 10%. On the same structures and one k-point, VASP differed from our DFT code by a mean 0.7% in both 173 reaction energies (0.01 eV) and 100 removal energies (0.03 eV). Lower structures can still have been missed. A rebuilt layer's shift of levels depends on the structure that its search ended in, which all the methods share. In 76 such layers a second search moved it by a mean 22% (0.24 eV) in r²SCAN+rVV10, and by up to 2 eV, with a change of sign. It moved 78 plain overlayers' shifts by a mean 4%, and seven of those by 0.05 to 0.5 eV.", "lowest_structure_in_r²SCAN+rVV10": "Back bonds broken in the cell: 16. Added atoms that lie beneath a neighbour: 6. Atoms other than H, N, O, S and halogens that lie over 1.2 Å from the starting places that they best match: 6 In (up to 1.4 Å) and 6 P (up to 7.5 Å; 6 lifted by over 1.5 Å, and at most 5.5). With so many moved, another matching of the atoms could give far fewer broken and new bonds. New bonds among the surface's own atoms: 4 P–P.", "reaction_energies_eV (negative is downhill)": [{"reaction": "1/2 Cl₂(g) → Cl(surface)", "mean_from_the_starting_surface": {"r²SCAN+rVV10": -1.62, "RPBE": -1.14, "rev-vdW-DF2": -1.47, "HSE06": -1.35}, "methods_on_its_sign": "they agree", "mean_from_18_to_24_in_the_cell": {"r²SCAN+rVV10": -1.2, "RPBE": -0.85, "rev-vdW-DF2": -1.13, "HSE06": -1.01}}, {"reaction": "Cl(g) → Cl(surface)", "mean_from_the_starting_surface": {"r²SCAN+rVV10": -2.93, "RPBE": -2.43, "rev-vdW-DF2": -2.88, "HSE06": -2.66}, "methods_on_its_sign": "they agree"}, {"reaction": "HCl(g) → Cl(surface) + 1/2 H₂(g)", "mean_from_the_starting_surface": {"r²SCAN+rVV10": -0.66, "RPBE": -0.23, "rev-vdW-DF2": -0.61, "HSE06": -0.37}, "methods_on_its_sign": "they agree"}], "taking_off_an_atom": {"about": "The energy to take one atom of the surface into the gas, alone or with ligands from within 5 Å. PET-MAD-S ranked up to 12 unlike atoms that have enough within that reach, mostly with only their own and the nearest others, and DFT relaxed what the easiest of those left behind. That had no further search, so each value is an upper bound on its reaction's energy in this cell. A lone atom was taken from a modified site. Bonds and moves are net changes, since a like atom can drop into the hole. Only these products were tried.", "from_this_surface": [{"leaves_as": "InCl(g)", "its_unpaired_electrons_in_r²SCAN+rVV10": 0, "energy_eV": {"RPBE": 0.66, "rev-vdW-DF2": 1.99, "HSE06": 1.65}, "methods_on_the_sign": "they agree", "bonds_cut": {"In–P": 1, "In–Cl": 4}, "net_bonds_gained_by_the_rest": {"P–Cl": 1, "In–Cl": -1}, "its_ligands": "It had 1 of its 1 ligand already.", "atoms_tried": 3, "largest_move_of_the_rest_Å": 2.38}, {"leaves_as": "InCl₃(g)", "its_unpaired_electrons_in_r²SCAN+rVV10": 0, "energy_eV": {"RPBE": -0.32, "rev-vdW-DF2": 1.82, "HSE06": 0.86}, "methods_on_the_sign": "they disagree, though the two with dispersion agree", "bonds_cut": {"In–P": 1, "In–Cl": 5}, "its_ligands": "It had 3 of its 3 ligands, but by the net change it left 1 of those behind, and took 1 from other atoms.", "atoms_tried": 3, "largest_move_of_the_rest_Å": 1.88}, {"leaves_as": "PCl₃(g)", "its_unpaired_electrons_in_r²SCAN+rVV10": 0, "energy_eV": {"RPBE": 1.05, "rev-vdW-DF2": 2.06, "HSE06": 1.69}, "methods_on_the_sign": "they agree", "bonds_cut": {"P–P": 1, "P–Cl": 1}, "its_ligands": "It had 2 of its 3 ligands, and took 1 from other atoms.", "atoms_tried": 2, "largest_move_of_the_rest_Å": 0.88, "with_the_rest_in_its_lowest_known_form": {"about": "Another calculation reached a lower structure of the remaining atoms, by taking PCl₃ off the surface with added Cl (24 in the cell), in another structure of that surface. Getting there from this one may take several hops, which weren't calculated.", "energy_eV": {"r²SCAN+rVV10": 1.04, "RPBE": -0.15, "rev-vdW-DF2": 0.91, "HSE06": 0.47}}}], "from_the_starting_surface": [{"leaves_as": "In(g)", "its_unpaired_electrons_in_r²SCAN+rVV10": 1, "energy_eV": {"r²SCAN+rVV10": 5.54, "RPBE": 4.17, "rev-vdW-DF2": 4.62, "HSE06": 5.3}, "methods_on_the_sign": "they agree", "bonds_cut": {"In–P": 3}, "net_bonds_gained_by_the_rest": {"P–P": 2, "In–P": -2}, "atoms_tried": 2, "largest_move_of_the_rest_Å": 1.55, "with_the_rest_in_its_lowest_known_form": {"about": "Another calculation reached a lower structure of the remaining atoms, by taking InO off the surface with added O (1 in the cell). Getting there from this one may take several hops, which weren't calculated.", "energy_eV": {"r²SCAN+rVV10": 5.02, "RPBE": 3.9, "rev-vdW-DF2": 4.41, "HSE06": 4.75}}}]}, "the_modified_layer": {"about": "All in r²SCAN+rVV10, as means over each group. For the surface's own atoms, two numbers are the values before and after the modification. Bonds are judged by distance. A back bond joins two of the starting surface's atoms, other than H and terminal groups, and counts as broken once it's 25% longer or another atom has gone into it. ICOHP (more negative for a stronger covalent bond, and not a bond energy) and the bond order ICOBI come from our DFT code's own, still provisional projection, and compare only between bonds of the same elements. Bader's charges are left out where their basins are in doubt. Löwdin's depend on the projection, and show only trends.", "added_atoms": [{"atoms": "8 Cl, bonded to 1 P", "height_over_those_Å": 0.51, "Bader_charge_e": -0.55, "Löwdin_charge_e": -0.14, "Cl–P": {"length_Å": 2.06, "ICOHP_eV": -6.39, "ICOBI": 0.91}}, {"atoms": "6 Cl, bonded to 3 In, with at least one of those over 0.6 Å above it", "height_over_those_Å": -0.22, "Bader_charge_e": -0.68, "Löwdin_charge_e": -0.25, "Cl–In": {"length_Å": 2.738, "range_Å": [2.49, 2.89], "ICOHP_eV": -2.44, "ICOBI": 0.33}}, {"atoms": "6 Cl, bonded to 2 In", "height_over_those_Å": 0.65, "Bader_charge_e": -0.62, "Löwdin_charge_e": -0.23, "Cl–In": {"length_Å": 2.592, "range_Å": [2.53, 2.69], "ICOHP_eV": -3.29, "ICOBI": 0.46}}, {"atoms": "4 Cl, bonded to 1 In", "height_over_those_Å": 1.75, "Bader_charge_e": -0.55, "Löwdin_charge_e": -0.28, "Cl–In": {"length_Å": 2.328, "ICOHP_eV": -5.89, "ICOBI": 0.86}}], "lowest_and_highest_added_atom_over_the_starting_top_Å": [-0.99, 6.83], "mean_distance_to_the_nearest_like_added_atom_Å": {"Cl": 3.33}, "the_surface's_atoms": [{"atoms": "6 In, bonded to 1 Cl of the added atoms", "rise_Å": -0.24, "Bader_charge_e": [0.93, 1.11], "change_of_Löwdin_charge_e": 0.13, "back_bonds_an_atom": {"before": 4.0, "kept": 3.0, "broken": 1.0}, "kept_back_bonds": {"to": "P", "length_Å": [2.563, 2.52], "ICOHP_eV": [-4.35, -4.64], "ICOBI": [0.75, 0.801]}}, {"atoms": "2 In, bonded to 4 Cl of the added atoms", "rise_Å": 0.97, "Bader_charge_e": [0.87, 1.25], "change_of_Löwdin_charge_e": 0.07, "back_bonds_an_atom": {"before": 3.0, "kept": 2.0, "broken": 1.0}, "kept_back_bonds": {"to": "P", "length_Å": [2.514, 2.599], "ICOHP_eV": [-4.81, -4.3], "ICOBI": [0.883, 0.761]}}, {"atoms": "4 In, bonded to 5 Cl of the added atoms", "rise_Å": 0.81, "Bader_charge_e": [0.87, 1.56], "change_of_Löwdin_charge_e": 0.26, "back_bonds_an_atom": {"before": 3.0, "kept": 1.0, "broken": 2.0}, "kept_back_bonds": {"to": "P", "length_Å": [2.519, 2.575], "ICOHP_eV": [-4.55, -4.21], "ICOBI": [0.799, 0.691]}}, {"atoms": "4 lifted P, bonded to 1 Cl of the added atoms", "rise_Å": 2.98, "Bader_charge_e": [-0.82, 0.49], "change_of_Löwdin_charge_e": 0.6, "back_bonds_an_atom": {"before": 3.0, "kept": 0.5, "broken": 2.5, "new": {"P": 1.5}}, "kept_back_bonds": {"to": "In", "length_Å": [2.509, 2.563], "ICOHP_eV": [-5.07, -4.64], "ICOBI": [0.967, 0.867]}}, {"atoms": "2 lifted P, bonded to 2 Cl of the added atoms", "rise_Å": 5.47, "Bader_charge_e": [-0.82, 1.12], "change_of_Löwdin_charge_e": 0.88, "back_bonds_an_atom": {"before": 3.0, "kept": 0.0, "broken": 3.0, "new": {"P": 1.0}}}], "broken_back_bonds_in_the_cell": 16}, "levels_eV": {"about": "The edges are the highest filled and lowest empty levels on the mesh, from the vacuum over the top face. The whole slab's are often states of its untreated back, so the upper half's take only levels with a third or more of their weight above about the starting slab's middle, and can jump by 1 eV or more as a level crosses that share. They are a thin slab's, which may be surface states, and aren't the bulk's ionisation energy or electron affinity.", "edges": {"r²SCAN+rVV10": {"before": {"whole_slab": [-5.41, -4.01], "upper_half": [-5.41, -4.01]}, "after": {"whole_slab": [-6.5, -5.59], "upper_half": [-6.5, -5.59]}}, "HSE06": {"before": {"whole_slab": [-5.6, -3.83], "upper_half": [-5.6, -3.83]}, "after": {"whole_slab": [-6.94, -5.54], "upper_half": [-6.94, -5.54]}}}, "rise_of_the_vacuum_level_over_the_held_atoms'_potential": {"RPBE": 1.54, "rev-vdW-DF2": 1.48, "HSE06": 1.71}}, "other_structures": {"others_that_r²SCAN+rVV10_relaxed_to_within_0.01_to_0.2_eV_a_cell": 2, "some_with_other_sites_or_bonds (which needn't be the next lowest)": [{"r²SCAN+rVV10_energy_above_this_one_eV_a_cell": 0.26, "added_atoms": "6 Cl bonded to 1 P; 6 Cl bonded to 2 In; 6 Cl bonded to 3 In, with at least one of those over 0.6 Å above it; 4 Cl bonded to 1 In; 2 Cl bonded to 1 P, with at least one of those over 0.6 Å above it. Broken bonds of the surface's own: 16. New ones: 4."}, {"r²SCAN+rVV10_energy_above_this_one_eV_a_cell": 0.28, "added_atoms": "6 Cl bonded to 1 In; 6 Cl bonded to 1 P; 6 Cl bonded to 2 In, with at least one of those over 0.6 Å above it; 4 Cl bonded to 2 In; 2 Cl bonded to 3 In, with at least one of those over 0.6 Å above it. Broken bonds of the surface's own: 18. New ones: 6."}]}, "structure": {"about": "Relaxed in r²SCAN+rVV10, in Cartesian Å, and without its 36 deepest atoms.", "cell": [[12.486, 0.0, 0.0], [0.0, 11.772, 0.0], [0.0, 0.0, 28.0]], "added": ["Cl 6.39 5.48 17.61", "Cl 6.38 11.37 17.61", "Cl 5.56 7.99 15.79", "Cl 5.56 2.11 15.78", "Cl 8.47 10.05 14.92", "Cl 8.48 4.16 14.92", "Cl 9.82 1.14 13.77", "Cl 9.82 7.03 13.77", "Cl 0.39 6.87 12.70", "Cl 0.39 0.98 12.70", "Cl 4.23 6.83 12.67", "Cl 4.23 0.94 12.67", "Cl 10.51 9.95 11.78", "Cl 10.51 4.06 11.78", "Cl 2.11 9.80 11.61", "Cl 2.11 3.92 11.61", "Cl 6.10 3.84 11.54", "Cl 6.10 9.72 11.54", "Cl 10.38 7.03 10.06", "Cl 10.38 1.14 10.06", "Cl 6.25 6.88 9.80", "Cl 6.25 1.00 9.80", "Cl 2.13 6.93 9.79", "Cl 2.13 1.04 9.79"], "others": ["P 7.19 6.81 16.25", "P 7.18 0.93 16.25", "P 6.93 5.45 14.45", "P 6.93 11.34 14.45", "P 7.90 6.92 13.07", "P 7.90 1.04 13.07", "In 8.29 5.33 11.10", "In 8.29 11.22 11.10", "In 0.05 11.24 10.97", "In 0.05 5.35 10.97", "In 4.12 5.31 10.90", "In 4.12 11.20 10.90", "P 8.35 4.38 8.64", "P 8.35 10.27 8.64", "P 12.47 10.27 8.58", "P 12.47 4.38 8.58", "P 4.16 4.37 8.51", "P 4.16 10.26 8.51", "In 10.39 2.96 8.34", "In 10.40 8.84 8.34", "In 6.26 8.88 8.32", "In 6.26 3.00 8.32", "In 2.07 3.01 8.26", "In 2.07 8.89 8.26"]}, "run_times": ["r²SCAN+rVV10 relaxation of the starting surface in our DFT code, with other functionals' single points (60 atoms): 1,436 s on 16 vCPUs (AMD EPYC 9755).", "r²SCAN+rVV10 relaxations of a gas in our DFT code, with other functionals' single points, 8 runs (1 to 4 atoms): 29 to 690 s each on 8 vCPUs (AMD EPYC, Intel Xeon).", "relaxations with the treatment undone, on the learned potential PET-MAD-S (1.6): 27 s on 16 vCPUs (AMD EPYC 9755).", "r²SCAN+rVV10 relaxations of the surfaces that products leave behind, in our DFT code, with other functionals' single points (59 atoms): 3,367 s on 16 vCPUs (AMD EPYC).", "HSE06 single points in our DFT code, from r²SCAN+rVV10's states (59 atoms): 3,872 s on 32 vCPUs (AMD EPYC 9755).", "basin hopping on the learned potentials PET-MAD-XS and PET-MAD-S (1.6), 4 runs (84 atoms): 1,268 to 2,369 s each on 16 vCPUs (AMD EPYC, Intel Xeon).", "random changes to structures, with no calculation, 2 runs: 3 to 6 s each on 4 vCPUs (AMD EPYC, AMD EPYC 9755).", "relaxations with a learned potential, and not DFT, 5 runs (84 atoms): 1 to 30 s each on one shared H100.", "r²SCAN+rVV10 relaxations of a coverage's candidates in our DFT code, with other functionals' single points, 2 runs (84 atoms): 4,253 to 5,826 s each on 16 vCPUs (AMD EPYC, AMD EPYC 9755).", "r²SCAN+rVV10 relaxations of the surfaces that products leave behind, in our DFT code, with other functionals' single points, 2 runs (82 atoms): 2,420 to 6,787 s each on 32 vCPUs (AMD EPYC 9755).", "HSE06 single points in our DFT code, from r²SCAN+rVV10's states (80 atoms): 173 s on one H100."]}